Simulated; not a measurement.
{"reaction": "[Ce(H₃SiO₄)₂(H₂O)₆]⁺ ⇌ [Ce(H₃SiO₄)₂(OH)(H₂O)₄] + H₂O + H⁺", "what": "Loss of a proton from Ce(III) with 2 × silicate, at a net charge of +1", "ligand": {"name": "silicate", "as_a_neutral_molecule": "H₄SiO₄", "SMILES_without_its_movable_protons,_and_with_its_donors_numbered": "[O-:1][Si]([O-:2])([O-:3])[O-:4]"}, "about": "An equilibrium in water at 25 °C and infinite dilution, of the sort that decides what wet etches, cleans and polishes dissolve and keep in solution. A complex here has one central atom, and is given in its lowest form found, with whatever number of bound waters that has. Ions and ligands are crossed to fill series, so many of these species would really precipitate, polymerise or react further, or form too slowly to be seen, and none of that is considered.", "series": ["Loss of a proton from M(III) with 2 × silicate, at a net charge of +1", "Loss of a proton from Ce(III) with 2 × L, at a net charge of +1", "Loss of a proton from Ce(III) with n × silicate, at a net charge of +3 − n", "Loss of a proton from Ce(III) with 2 × silicate, at a net charge of q"], "method": {"solvent": "There are two models of the water, both inside a continuum. The fuller one gives each solute 12 explicit outer waters, beyond any that are bound to its centre. The other has no outer waters. The continuum has no hydrogen bonds, and hydrates small or highly charged ions too weakly, so without outer waters a reaction that neutralises charge is often too favourable by many powers of ten.", "structures": "The learned potential OrbMol-v2, with a cheap continuum and corrections from DFT, searched the number of bound waters, the donors, the protons' places, the shape and the conformation. The lowest forms were then relaxed in B3LYP-D4 by PySCF, in C-PCM water with SMD's radii, with def2-SVP on H to F, def2-TZVP on heavier atoms (less the main groups' f functions), and diffuse functions on N, chalcogens and halogens. They were ranked by their free energy in ωB97M-V, the main method, less 8 kJ/mol for each bound water, which is our estimate of its gain from outer waters. The lowest was given outer waters, as were any close second and any likely form with one or two more bound waters, which may last only among outer ones. The lowest of those was then taken, by that method and the potential's vibrations, or by DFT's own where those were in doubt. It's used in every method. The model with no outer waters uses the form from which that cluster was begun, which needn't be its own lowest. Except under its clusters, a species is described below as it is with no outer waters.", "outer_waters": "The learned potential searched about 250 arrangements of the outer waters on that form, and B3LYP-D4 relaxed the whole of the likeliest cluster in which the solute keeps its protons and ligands. Its vibrations are from one-sided differences of DFT's forces, less the potential's estimate of their anharmonic error. A solute X has the chemical potential of X(H₂O)₁₂, less that of (H₂O)₁₂ at a twelfth of the liquid's concentration. One minimum so stands for the liquid's many arrangements. Bound waters may come off as it relaxes, which leaves more than 12 outer ones, and those further ones are subtracted at water's own chemical potential. The solute's conformation isn't searched again among the waters, so it may keep an inner hydrogen bond that they would really open. A free ligand, or an ion with only water's ligands, usually has the mean of two or three independent searches. Any CCSD(T) value with outer waters is ωB97M-V's, plus what CCSD(T) changes in the reaction without them, in which each proton is for this counted as H₃O⁺ less H₂O. There is none if a species has another form among the waters.", "free_energies": "All methods share the terms for nuclear motion: a rigid rotor with B3LYP-D4's unscaled harmonic vibrations, from differences of its forces, with Grimme's free-rotor entropy for modes under about 100 cm⁻¹. Small imaginary wavenumbers, which waters' nearly free turns often give, count as real. The terms include the spin's multiplicity and the symmetry number, which for a complex and its clusters is that of its donors on the nearest ideal polyhedron, halved if it's chiral and its ligand isn't. A linear complex has the whole molecule's, if that is larger. Other forms, conformers and orbital degeneracy aren't counted. Solutes are at 1 mol/L, and water is the pure liquid.", "stand_ins": "So it searched again, with a closed-shell element standing in for the centre, for the forms and outer waters of [Ce(H₃SiO₄)₂(H₂O)₆]⁺, and for the forms and outer waters of [Ce(H₃SiO₄)₂(OH)(H₂O)₄]. DFT relaxed both results with the real element, and the second was taken if it was clearly lower or a new form.", "energies": "Final energies are single points by PySCF, in the def2-TZVPD basis with density fitting, in SMD's continuum of water at 25 °C, with SMD18's radii for Br and I and at least 2 Å for each metal. Elements past Kr have def2's scalar-relativistic core potentials, and there is no other relativity, no spin–orbit coupling and no counterpoise correction. The second continuum is C-PCM, with 1.2 times the van der Waals radii (1.32 Å for H, and at least 2.4 Å for metals) and no surface tensions. The values in a vacuum are on the same structures. There most ions with two or more negative charges don't bind their last electrons, which only the basis holds in. Ce has def2-TZVP, with no diffuse functions. Open shells are unrestricted. Several fillings of the centre's open shell were tried where its levels lie close. ", "water": "With outer waters, a water molecule's chemical potential is the step from (H₂O)₁₂ to (H₂O)₁₃, by the means of about 16 searches of each. Without them, it's that of one molecule in the continuum, at 55.34 mol/L.", "protons": "With outer waters, the proton's chemical potential is calculated, as the step from (H₂O)₁₂ to H⁺(H₂O)₁₂. Without them it isn't calculated: its hydration free energy is −1112.5 kJ/mol, which Tissandier and colleagues derived from measurements (as given by Kelly, Cramer and Truhlar, J. Phys. Chem. B 111, 408).", "properties": "Charges, spins and Wiberg's bond orders are of ωB97M-V's orbitals in SMD, in intrinsic atomic orbitals that are built on the free atoms' Hartree–Fock orbitals. The frontier levels are that calculation's too, where the lowest empty one is often a diffuse state, and the dipole is about the centre of mass.", "tests": "Of 464 species that were searched again with twice the starts, 13 came out over 14 kJ/mol lower with outer waters, which is 2.5 powers of ten in a constant, and 13 as much higher. The largest fall was 25 kJ/mol. Of 925 searches of outer waters on ions that had several, 1 ended over 25 kJ/mol above their middle one, or the lower of two. Such a stray is left out, but wouldn't be noticed in a complex with a ligand, which nearly always has only one. In 189 reactions with no outer waters, ωB97M-V/def2-QZVPPD was 2.9 kJ/mol from the main method on average (4.2% of their free energies' mean size). In 189 reactions with no outer waters, ωB97M-V by Psi4 was 0.9 kJ/mol from the main method on average (1.3% of their free energies' mean size).", "runs": "The runs below include those on rival forms, whose warnings needn't apply to the forms that are used."}, "results": [{"model": "with 12 outer waters", "equation": "[Ce(H₃SiO₄)₂(H₂O)₆]⁺ ⇌ [Ce(H₃SiO₄)₂(OH)(H₂O)₄] + H₂O + H⁺", "known_error": "Against 183 pKa values of complexes and oxoacids that were measured, or follow from measured constants, ωB97M-V's values with 12 outer waters were 1.6 powers of ten off on average (26% of their mean size), with a mean error of −0.3. The other methods' average misses were: PBE0-D3(BJ) 2.2, r²SCAN-D4 2.6, CCSD(T) 2.1 (on 81). Between like-charged cases that differ only in the ion or the ligand, the 1548 changes were off by 55% of their measured mean size, and 90% of the 1221 of a power of ten or more had the right sign. Within one oxidation state, the 563 changes were off by 80% of their measured mean size, and 85% of the 362 of a power of ten or more had the right sign. The check of ωB97M-V, whose marks were 2 powers of ten, 50% and 85%, was missed. For the 50 with this case's charges, the mean error was −0.1, with a standard deviation of 2.5. For the 2 with this ligand, the mean error was +1.0. Too few have this ion to give an error for those.", "scatter": "Independent searches of one solute's outer waters scatter by about 6 kJ/mol, which here is a standard deviation of about 1.4 in the value.", "pKa": {"ωB97M-V": 12.2, "PBE0-D3(BJ)": 8.7, "r²SCAN-D4": 8.4}, "agreement": "The 3 methods agree in sign, and span 3.8, or 31% of ωB97M-V's value. They share the structures and the model of the water, whose errors aren't in that spread."}, {"model": "with no outer waters", "equation": "[Ce(H₃SiO₄)₂(H₂O)₆]⁺ ⇌ [Ce(H₃SiO₄)₂(OH)(H₂O)₄] + H₂O + H⁺", "known_error": "Against 184 pKa values of complexes and oxoacids that were measured, or follow from measured constants, ωB97M-V's values with no outer waters were 3.7 powers of ten off on average (61% of their mean size), with a mean error of −1.6. The other methods' average misses were: PBE0-D3(BJ) 3.7, r²SCAN-D4 3.6, LC-ωPBE-D3(BJ) 3.8, CCSD(T) 4.3 (on 98). Between like-charged cases that differ only in the ion or the ligand, the 1583 changes were off by 91% of their measured mean size, and 87% of the 1256 of a power of ten or more had the right sign. Within one oxidation state, the 564 changes were off by 118% of their measured mean size, and 85% of the 363 of a power of ten or more had the right sign. The check of ωB97M-V, whose marks were 2 powers of ten, 50% and 85%, was missed. For the 50 with this case's charges, the mean error was −2.6, with a standard deviation of 3.1. For the 2 with this ligand, the mean error was +2.7. Too few have this ion to give an error for those.", "pKa": {"ωB97M-V": 9.6, "PBE0-D3(BJ)": 11.7, "r²SCAN-D4": 10.2, "LC-ωPBE-D3(BJ)": 11.7}, "agreement": "The 4 methods agree in sign, and span 2.1, or 22% of ωB97M-V's value. They share the structures and the model of the water, whose errors aren't in that spread.", "in_another_continuum": {"ωB97M-V in C-PCM": 10.8}}], "free_energy's_parts_kJ_per_mol": {"ωB97M-V energy in a vacuum": 1253.6, "ωB97M-V SMD solvation": -3.7, "the protons' cited hydration": -1112.5, "B3LYP-D4 nuclear motion, with spin and symmetry": -82.7, "total with no outer waters": 54.7, "ωB97M-V change to the model with outer waters": 14.7, "total with 12 outer waters": 69.4}, "species": [{"species": "[Ce(H₃SiO₄)₂(H₂O)₆]⁺", "spin": "doublet", "spins_tried": ["doublet"], "ωB97M-V_⟨S²⟩": 0.75, "coordination_number": 8, "shape": "square antiprismatic", "bonds_to_the_centre": [{"donor": "O of H₃SiO₄", "B3LYP-D4_lengths_Å": [2.314, 2.34], "ωB97M-V_bond_orders": [0.63, 0.58]}, {"donor": "H₂O", "B3LYP-D4_lengths_Å": [2.607, 2.611, 2.647, 2.648, 2.653, 2.801], "ωB97M-V_bond_orders": [0.29, 0.28, 0.26, 0.26, 0.26, 0.18]}], "ωB97M-V_charges_e": {"Ce": 1.41, "H₃SiO₄, on average": -0.55, "H₂O, on average": 0.12}, "ωB97M-V_spin_on_the_centre": 1.01, "the_ligands'_movable_protons_are_on": {"O": 6}, "most_positive_proton": {"on": "O", "ωB97M-V_charge_e": 0.426, "B3LYP-D4_bond_length_Å": 0.969}, "ωB97M-V_levels_eV": {"highest filled": -8.434, "lowest empty": 0.277}, "ωB97M-V_dipole_D": 14.6, "ωB97M-V_SMD_solvation_energy_kJ_per_mol": -426.1, "B3LYP-D4_zero_point_energy_kJ_per_mol": 623.3, "symmetry_number": 1.0, "searched": {"relaxations by the learned potential": 1064, "constitutions ranked by DFT": 93, "forms that DFT began to relax": 32}, "other_forms": [{"form": "[Ce(H₃SiO₄)₂(H₂O)₅]⁺", "spin": "doublet", "shape": "capped trigonal prismatic", "donors": {"O of H₃SiO₄": 2, "H₂O": 5}, "the_ligands'_movable_protons_are_on": {"O": 6}, "free_energy_above_it_with_no_outer_waters_kJ_per_mol": {"ωB97M-V": -3.2, "PBE0-D3(BJ)": -5.4, "r²SCAN-D4": -1.9, "LC-ωPBE-D3(BJ)": -8.1}}, {"form": "[Ce(H₃SiO₄)₂(H₂O)₄]⁺", "spin": "doublet", "shape": "octahedral", "donors": {"O of H₃SiO₄": 2, "H₂O": 4}, "the_ligands'_movable_protons_are_on": {"O": 6}, "free_energy_above_it_with_no_outer_waters_kJ_per_mol": {"ωB97M-V": 11.4, "PBE0-D3(BJ)": 4.8, "r²SCAN-D4": 13.7, "LC-ωPBE-D3(BJ)": 2.2}}], "B3LYP-D4_harmonic_wavenumbers_cm⁻¹": "13i 22 26 41 47 50 62 65 70 75 84 85 95 99 105 108 113 115 118 135 154 163 177 187 188 196 200 203 209 213 218 229 243 249 253 265 273 282 291 294 320 321 328 338 342 348 351 356 367 381 385 401 412 418 427 464 486 667 710 712 749 772 790 794 809 825 838 864 875 880 897 908 1021 1050 1081 1560 1564 1566 1582 1592 1596 3396 3433 3450 3489 3753 3760 3760 3801 3810 3811 3812 3813 3816 3817 3822 3834 3838 3839", "B3LYP-D4_atoms_Å": "Ce 0.000 0.000 0.000; O -0.003 1.385 4.263; Si -0.818 2.055 2.981; O -1.014 0.992 1.828; O 0.074 3.304 2.339; O -2.185 2.668 3.674; O 1.996 -0.197 1.206; Si 2.618 -0.700 2.579; O 2.500 0.336 3.846; O 4.245 -0.983 2.546; O 1.816 -2.122 2.939; O -0.425 -2.153 1.408; O -0.766 0.880 -2.382; O -2.492 -0.803 -0.396; O 0.262 -2.059 -1.643; O 0.665 2.516 -0.210; O 2.414 0.071 -1.419; H -1.237 -2.119 1.937; H 2.701 0.945 -1.722; H -0.326 1.701 -2.654; H -2.864 -0.481 -1.232; H 0.156 -2.927 -1.223; H 1.609 0.716 4.026; H -2.789 3.176 3.111; H 1.585 2.658 -0.481; H 4.575 -1.581 1.860; H 0.282 4.082 2.878; H 1.957 -2.534 3.804; H -0.599 0.253 -3.104; H 0.575 2.948 0.671; H -3.106 -0.490 0.287; H -0.031 1.843 5.117; H 2.715 0.006 -0.484; H 1.165 -2.058 -2.000; H 0.313 -2.252 2.058", "forms_compared_with_outer_waters": {"about": "Each is from its own search, and as DFT left it. Their free energies are by ωB97M-V and the learned potential's vibrations, and are unsure by about 10 kJ/mol. ", "forms": [{"form": "[Ce(H₃SiO₄)₂(H₂O)₆]⁺", "spin": "doublet", "shape": "square antiprismatic", "donors": {"O of H₃SiO₄": 2, "H₂O": 6}, "the_ligands'_movable_protons_are_on": {"O": 6}, "free_energy_kJ_per_mol": 0}, {"form": "[Ce(H₃SiO₄)₂(H₂O)₅]⁺", "spin": "doublet", "shape": "capped trigonal prismatic", "donors": {"O of H₃SiO₄": 2, "H₂O": 5}, "the_ligands'_movable_protons_are_on": {"O": 6}, "free_energy_kJ_per_mol": 8}]}, "its_clusters_with_outer_waters": [{"hydrogen_bonds_given_to_the_outer_waters": 14, "hydrogen_bonds_taken_from_them": 7, "ωB97M-V_charge_on_them_e": 0.41, "B3LYP-D4_bonds_to_the_centre_Å": {"O of H₃SiO₄": [2.332, 2.365], "H₂O": [2.559, 2.599, 2.686, 2.687, 2.691, 2.762]}, "ωB97M-V_chemical_potential_less_that_with_no_outer_waters_kJ_per_mol": -20.6}], "the_first_cluster's_B3LYP-D4_atoms_Å": "Ce 0.000 0.000 0.000; O 1.174 1.456 4.351; Si 0.280 2.067 3.096; O -0.249 0.905 2.135; O 1.281 3.141 2.341; O -0.989 2.942 3.683; O 2.253 -0.148 0.705; Si 3.130 -0.721 1.903; O 3.366 0.287 3.190; O 4.678 -1.061 1.463; O 2.377 -2.105 2.458; O -0.091 -2.203 1.299; O 0.368 0.741 -2.464; O -2.215 -1.378 -0.661; O 1.087 -2.116 -1.404; O 0.912 2.514 -0.267; O 3.125 1.003 -1.590; H -0.919 -2.450 1.754; H 3.360 0.238 -2.155; H 1.336 0.892 -2.445; H -1.997 -1.949 -1.439; H 1.488 -2.766 -0.785; H 2.574 0.636 3.669; H -1.863 2.686 3.310; H 1.746 2.448 -0.761; H 4.792 -1.607 0.652; H 2.268 3.077 2.454; H 2.374 -2.301 3.428; H 0.186 0.131 -3.221; H 1.142 2.845 0.637; H -2.791 -0.666 -0.984; H 0.737 0.699 4.832; H 2.907 0.581 -0.716; H 1.826 -1.865 -2.006; H 0.665 -2.264 1.922; O -2.272 1.422 -0.167; H -2.652 1.592 0.723; H -2.053 2.310 -0.535; O 3.960 2.910 2.583; H 3.949 1.942 2.764; H 4.379 3.000 1.713; O -2.814 -2.517 1.767; H -3.371 -3.309 1.766; H -2.780 -2.191 0.837; O 2.506 -3.848 0.298; H 2.445 -3.433 1.188; H 2.306 -4.788 0.419; O -3.261 1.839 2.466; H -3.100 0.967 2.900; H -4.185 2.065 2.650; O 4.735 -2.715 -0.776; H 4.010 -3.295 -0.434; H 5.507 -3.289 -0.891; O -0.250 -0.957 -4.516; H -0.674 -1.687 -4.007; H -0.951 -0.597 -5.081; O 3.391 -1.493 -2.815; H 3.992 -1.978 -2.199; H 3.594 -1.814 -3.706; O 2.062 -2.516 5.114; H 2.779 -2.184 5.680; H 1.932 -3.437 5.391; O -2.110 -0.460 3.498; H -2.428 -1.231 2.983; H -1.397 -0.048 2.935; O -1.142 -2.815 -2.694; H -1.269 -3.763 -2.846; H -0.267 -2.715 -2.228; O -1.316 3.827 -1.142; H -0.424 3.459 -0.934; H -1.345 3.899 -2.107; O -0.070 -0.666 5.456; H 0.567 -1.395 5.299; H -0.810 -0.796 4.822"}, {"species": "[Ce(H₃SiO₄)₂(OH)(H₂O)₄]", "spin": "doublet", "spins_tried": ["doublet"], "ωB97M-V_⟨S²⟩": 0.751, "coordination_number": 7, "shape": "distorted capped trigonal prismatic", "opposite_each_other": ["H₂O and O of H₃SiO₄", "H₂O and O of H₃SiO₄", "H₂O and OH"], "bonds_to_the_centre": [{"donor": "O of H₃SiO₄", "B3LYP-D4_lengths_Å": [2.328, 2.337], "ωB97M-V_bond_orders": [0.62, 0.6]}, {"donor": "OH", "B3LYP-D4_lengths_Å": [2.344], "ωB97M-V_bond_orders": [0.62]}, {"donor": "H₂O", "B3LYP-D4_lengths_Å": [2.663, 2.677, 2.682, 2.709], "ωB97M-V_bond_orders": [0.25, 0.24, 0.24, 0.23]}], "ωB97M-V_charges_e": {"Ce": 1.37, "H₃SiO₄, on average": -0.67, "OH": -0.51, "H₂O, on average": 0.12}, "ωB97M-V_spin_on_the_centre": 1.01, "the_ligands'_movable_protons_are_on": {"O": 6}, "most_positive_proton": {"on": "O", "ωB97M-V_charge_e": 0.425, "B3LYP-D4_bond_length_Å": 0.97}, "ωB97M-V_levels_eV": {"highest filled": -7.975, "lowest empty": 0.334}, "ωB97M-V_dipole_D": 27.82, "ωB97M-V_SMD_solvation_energy_kJ_per_mol": -399.0, "B3LYP-D4_zero_point_energy_kJ_per_mol": 525.8, "symmetry_number": 0.5, "searched": {"relaxations by the learned potential": 420, "constitutions ranked by DFT": 44, "forms that DFT began to relax": 18}, "other_forms": [{"form": "[Ce(H₂SiO₄)(H₃SiO₄)(H₂O)₆]", "spin": "doublet", "shape": "dodecahedral", "donors": {"O of H₃SiO₄": 1, "O of H₂SiO₄": 1, "H₂O": 6}, "the_ligands'_movable_protons_are_on": {"O": 5}, "free_energy_above_it_with_no_outer_waters_kJ_per_mol": {"ωB97M-V": 13.2, "PBE0-D3(BJ)": 15.9, "r²SCAN-D4": 9.0, "LC-ωPBE-D3(BJ)": 17.1}}, {"form": "[Ce(H₂SiO₄)(H₃SiO₄)(H₂O)₅]", "spin": "doublet", "shape": "dodecahedral", "donors": {"O of H₂SiO₄": 2, "O of H₃SiO₄": 1, "H₂O": 5}, "the_ligands'_movable_protons_are_on": {"O": 5}, "free_energy_above_it_with_no_outer_waters_kJ_per_mol": {"ωB97M-V": 14.4, "PBE0-D3(BJ)": 17.2, "r²SCAN-D4": 15.2, "LC-ωPBE-D3(BJ)": 15.0}}], "B3LYP-D4_harmonic_wavenumbers_cm⁻¹": "13 30 37 40 48 55 66 67 73 84 89 90 102 109 117 129 133 140 159 160 170 175 183 190 196 199 202 206 217 221 239 269 272 285 296 320 325 329 334 338 339 350 365 380 390 392 404 419 438 441 485 644 719 769 774 788 800 823 862 863 879 885 895 898 977 1050 1078 1258 1565 1570 1577 1595 2861 3462 3490 3763 3764 3767 3801 3812 3815 3817 3821 3826 3842 3843 3846", "B3LYP-D4_atoms_Å": "Ce 0.000 0.000 0.000; O -1.801 1.028 -1.078; Si -2.136 2.238 -2.034; O -3.513 2.116 -2.941; O -0.840 2.437 -3.063; O -2.377 3.632 -1.164; O -0.346 2.880 2.562; Si 0.513 3.383 1.243; O 0.889 2.126 0.331; O -0.316 4.566 0.441; O 1.817 4.266 1.777; O -0.725 0.315 2.206; O 1.090 0.592 -2.409; O -1.834 -1.914 0.407; O 0.625 -2.299 -1.222; O 2.529 -0.606 0.571; H -3.556 1.409 -3.602; H -0.879 3.108 -3.760; H -2.795 4.383 -1.613; H -1.063 4.258 -0.120; H 2.434 3.804 2.362; H -0.555 1.889 2.514; H -1.549 -0.072 2.534; H 1.021 -0.157 -3.021; H 0.488 1.280 -2.778; H -2.579 -1.598 0.942; H -2.242 -2.280 -0.394; H 1.285 -2.253 -1.930; H -0.107 -2.816 -1.592; H 3.160 0.112 0.407; H 2.908 -1.382 0.130", "forms_compared_with_outer_waters": {"about": "Each is from its own search, and as DFT left it. Their free energies are by ωB97M-V and the learned potential's vibrations, and are unsure by about 10 kJ/mol. ", "forms": [{"form": "[Ce(H₃SiO₄)₂(OH)(H₂O)₄]", "spin": "doublet", "shape": "capped octahedral", "donors": {"O of H₃SiO₄": 2, "OH": 1, "H₂O": 4}, "the_ligands'_movable_protons_are_on": {"O": 6}, "free_energy_kJ_per_mol": 0}, {"form": "[Ce(H₂SiO₄)(H₃SiO₄)(H₂O)₆]", "spin": "doublet", "shape": "dodecahedral", "donors": {"O of H₃SiO₄": 1, "O of H₂SiO₄": 1, "H₂O": 6}, "the_ligands'_movable_protons_are_on": {"O": 5}, "free_energy_kJ_per_mol": 14}, {"form": "[Ce(H₂SiO₄)(H₃SiO₄)(H₂O)₄]", "spin": "doublet", "shape": "capped octahedral", "donors": {"O of H₃SiO₄": 1, "O of H₂SiO₄": 2, "H₂O": 4}, "the_ligands'_movable_protons_are_on": {"O": 5}, "free_energy_kJ_per_mol": 26}]}, "its_clusters_with_outer_waters": [{"hydrogen_bonds_given_to_the_outer_waters": 9, "hydrogen_bonds_taken_from_them": 7, "ωB97M-V_charge_on_them_e": 0.17, "B3LYP-D4_bonds_to_the_centre_Å": {"O of H₃SiO₄": [2.365, 2.404], "OH": [2.371], "H₂O": [2.61, 2.631, 2.655, 2.685]}, "ωB97M-V_chemical_potential_less_that_with_no_outer_waters_kJ_per_mol": -21.9}], "the_first_cluster's_B3LYP-D4_atoms_Å": "Ce 0.000 0.000 0.000; O -1.712 1.207 -1.100; Si -1.883 2.357 -2.192; O -3.159 2.047 -3.204; O -0.501 2.494 -3.094; O -2.161 3.856 -1.563; O -0.974 2.692 2.461; Si 0.127 3.361 1.433; O 0.788 2.202 0.554; O -0.573 4.561 0.540; O 1.245 4.256 2.285; O -0.574 0.166 2.295; O 1.446 0.826 -2.107; O -1.924 -1.737 0.302; O 0.364 -2.092 -1.554; O 2.517 -0.589 0.606; H -3.160 1.142 -3.602; H -0.098 3.396 -3.276; H -3.047 3.999 -1.122; H -1.157 4.287 -0.210; H 1.638 3.836 3.064; H -0.850 1.664 2.496; H -1.332 -0.359 2.587; H 1.657 0.129 -2.760; H 0.832 1.452 -2.553; H -2.698 -1.397 0.815; H -2.251 -1.980 -0.591; H 0.990 -1.957 -2.297; H -0.510 -2.289 -1.964; H 2.994 0.244 0.380; H 2.923 -1.276 0.057; O 1.320 5.849 -1.102; H 0.614 5.495 -0.517; H 2.145 5.506 -0.687; O 3.290 2.012 -0.138; H 2.334 2.140 0.163; H 3.176 1.808 -1.082; O -3.288 1.865 1.035; H -2.621 2.258 1.638; H -2.744 1.582 0.251; O 3.402 4.769 0.444; H 3.524 3.838 0.153; H 2.753 4.688 1.174; O -2.256 -2.388 -2.384; H -2.610 -3.232 -2.702; H -2.482 -1.719 -3.078; O -4.506 3.993 -0.271; H -5.068 3.566 -0.960; H -4.213 3.251 0.309; O 2.158 -1.452 -3.596; H 3.087 -1.701 -3.468; H 1.940 -1.740 -4.496; O -2.766 -0.454 -4.258; H -3.325 -0.733 -5.000; H -1.894 -0.194 -4.658; O 0.613 4.842 -3.514; H 0.938 5.204 -2.644; H 1.401 4.766 -4.073; O -5.711 2.760 -2.442; H -4.829 2.449 -2.758; H -6.204 1.952 -2.236; O -3.895 -0.654 1.863; H -4.816 -0.844 1.629; H -3.752 0.296 1.616; O -0.392 0.553 -5.093; H 0.363 -0.003 -4.847; H -0.366 1.301 -4.453"}], "run_times": ["a search by a learned potential (OrbMol-v2, with a cheap continuum), with single points by B3LYP-D4 in C-PCM water in PySCF (38 atoms): 1,350 s on 16 vCPUs (AMD EPYC).", "relaxation of the likeliest forms by B3LYP-D4 in C-PCM water, in PySCF, 7 runs (35 to 38 atoms): 3,218 to 8,874 s each on 32 vCPUs (AMD EPYC, Intel Xeon).", "a search by a learned potential (OrbMol-v2, with a cheap continuum), with single points and forces by B3LYP-D4 in C-PCM water in PySCF, 2 runs (38 atoms): 4,435 to 4,517 s each on 16 vCPUs (AMD EPYC, Intel Xeon).", "a search by a learned potential (OrbMol-v2, with a cheap continuum and a closed-shell stand-in for the centre), with single points by B3LYP-D4 in C-PCM water in PySCF (38 atoms): 4,017 s on 16 vCPUs (Intel Xeon).", "a search by a learned potential (OrbMol-v2, with a cheap continuum and a closed-shell stand-in for the centre), with single points and forces by B3LYP-D4 in C-PCM water in PySCF, 2 runs (37 to 38 atoms): 4,082 to 4,154 s each on 16 vCPUs (Intel Xeon).", "a search by a learned potential (OrbMol-v2, with a cheap continuum), with single points by B3LYP-D4 in C-PCM water in PySCF (3 atoms): 18 s on 8 vCPUs (AMD EPYC).", "relaxation of the likeliest forms by B3LYP-D4 in C-PCM water, in PySCF (3 atoms): 17 s on 4 vCPUs (AMD EPYC).", "vibrations by B3LYP-D4 in C-PCM water, in PySCF (3 atoms): 5 s on 4 vCPUs (AMD EPYC).", "def2-TZVPD single points in PySCF, in four functionals in SMD water, and in ωB97M-V also in C-PCM and a vacuum (3 atoms): 11 s on 4 vCPUs (AMD EPYC).", "def2-TZVPD single points in PySCF, in four functionals in SMD water, and in ωB97M-V also in C-PCM and a vacuum, 15 runs (32 to 38 atoms): 1,108 to 2,144 s each on 16 vCPUs (AMD EPYC, Intel Xeon).", "def2-TZVPD single points in PySCF, in four functionals in SMD water, and in ωB97M-V also in C-PCM and a vacuum, 7 runs (28 to 31 atoms): 1,616 to 3,483 s each on 8 vCPUs (AMD EPYC, Intel Xeon).", "vibrations by B3LYP-D4 in C-PCM water, in PySCF, 12 runs (29 to 35 atoms): 762 to 1,919 s each on 32 vCPUs (AMD EPYC).", "a search for forms with more bound waters by a learned potential (OrbMol-v2, with a cheap continuum), with single points by B3LYP-D4 in C-PCM water in PySCF, 2 runs (37 to 38 atoms): 400 to 474 s each on 16 vCPUs (AMD EPYC, Intel Xeon).", "a search of outer waters by a learned potential (OrbMol-v2, with a cheap continuum), 6 runs (67 to 74 atoms): 1,522 to 2,481 s each on 32 vCPUs (AMD EPYC, Intel Xeon).", "relaxation with outer waters by B3LYP-D4 in C-PCM water, in PySCF, 10 runs (67 to 73 atoms): 2,206 to 8,696 s each on 32 vCPUs (AMD EPYC, Intel Xeon).", "a search of outer waters by a learned potential (OrbMol-v2, with a cheap continuum), with a closed-shell stand-in for the centre, 6 runs (67 to 74 atoms): 1,466 to 3,424 s each on 32 vCPUs (AMD EPYC, Intel Xeon).", "def2-TZVPD single points in PySCF, in three functionals in SMD water, 6 runs (67 to 74 atoms): 2,046 to 2,846 s each on 60 vCPUs (AMD EPYC, Intel Xeon).", "relaxation with outer waters in PySCF, with no result as it ran out of memory, 2 runs: 483 to 1,082 s each on 32 vCPUs (AMD EPYC).", "relaxation with outer waters by B3LYP-D4 in C-PCM water, in PySCF, 2 runs (74 atoms): 4,548 to 5,291 s each on 60 vCPUs (Intel Xeon).", "vibrations with outer waters by B3LYP-D4 in C-PCM water, in PySCF, 21 runs (67 to 74 atoms): 2,931 to 6,153 s each on 32 vCPUs (AMD EPYC, Intel Xeon).", "a search by a learned potential, with no result as it passed its time limit: 5,404 s on 16 vCPUs (AMD EPYC).", "a search by a learned potential (OrbMol-v2, with a cheap continuum), with single points and forces by B3LYP-D4 in C-PCM water in PySCF (37 atoms): 3,420 s on 32 vCPUs (AMD EPYC)."]}